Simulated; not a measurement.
{"formula": "CaHfNi2Al4", "space_group": "Amm2", "property": "relaxed structure and formation energy", "method": {"name": "r²SCAN", "program": "dft", "known_error": "On alloys and other crystals with few anions or none in our tests, it missed measured formation enthalpies by 0.05 eV per atom and volumes by 1.5% on average. Its competing phases and elements may have used any of our builds. Put on one zero, their energies agreed within 0.13 meV per atom in nine of ten, but about one magnetic run in fifty ended in another state."}, "notes": ["A learned potential took the relaxation's first steps, and DFT finished it. No distortion of lower symmetry was looked for, except any that an order of spins or orbitals brings, so the crystal may be unstable against one.", "The values with spin–orbit coupling rest on a further run, with no atom moved. All the others leave it out.", "The hull is built from a list of measured and predicted phases of these elements, in the same method. Most of those were relaxed by a learned potential and then loosely by DFT, which in a few left the potential's cell as it was.", "In our tests the cohesive energies of 22 transition metals missed by 0.4 eV per atom on average, and a compound carries its elements' errors in proportion.", "The states at the Fermi level are averaged over about 0.1 eV.", "A label such as Ni1 counts that element's sites, in the structure's order.", "Our list of phases has no other structure of this formula, so none was compared."], "structure": {"cell": {"a": 6.771, "b": 3.996, "c": 9.761}, "sites": [["Ca", "2a", 0, 0, 0], ["Hf", "2b", 0.5, 0, 0.1267], ["Ni", "2a", 0, 0, 0.2769], ["Ni", "2b", 0.5, 0, 0.8521], ["Al", "4c", 0.2037, 0, 0.715], ["Al", "4c", 0.3085, 0, 0.4104]], "relaxed_in": "r²SCAN", "before_relaxation": {"source": "a calculated one from the Open Quantum Materials Database", "space_group": "Amm2", "cell": {"a": 6.797, "b": 4.014, "c": 9.767}, "sites": [["Ca", "2a", 0, 0, 0], ["Hf", "2b", 0.5, 0, 0.1294], ["Ni", "2a", 0, 0, 0.2783], ["Ni", "2b", 0.5, 0, 0.8529], ["Al", "4c", 0.2038, 0, 0.7136], ["Al", "4c", 0.3081, 0, 0.4147]]}}, "values": {"formation_energy_eV_per_atom": -0.516, "energy_above_hull_meV_per_atom": 61, "cohesive_energy_eV_per_atom": 4.53, "band_gap_eV": 0.0, "states_at_fermi_level_per_eV_per_atom": 0.45, "unenhanced_sommerfeld_coefficient_mJ_per_K2_per_mol_of_atoms": 1.05, "density_g_per_cm3": 5.58, "volume_Å3_per_atom": 16.5, "magnetic_order": "none", "formation_energy_with_spin_orbit_eV_per_atom": -0.516, "band_gap_with_spin_orbit_eV": 0.0, "states_at_fermi_level_with_spin_orbit_per_eV_per_atom": 0.45, "dimensions_of_bonding": 3, "is_polar": true, "nearest_neighbours_Å": {"Ni–Al": 2.41, "Hf–Ni": 2.68, "Ca–Ni": 2.7}, "neighbours": {"Ca": "3 Ni (1 at 2.70 and 2 at 2.96 Å) and 10 Al (4 at 3.02, 2 at 3.10 and 4 at 3.21 Å)", "Hf": "3 Ni (1 at 2.68 and 2 at 2.97 Å) and 10 Al (4 at 2.96, 2 at 3.06 and 4 at 3.18 Å)", "Ni1": "6 Al (2 at 2.46 and 4 at 2.50 Å) and 3 Ca (1 at 2.70 and 2 at 2.96 Å)", "Ni2": "6 Al (2 at 2.41 and 4 at 2.45 Å) and 3 Hf (1 at 2.68 and 2 at 2.97 Å)", "Al1": "3 Ni (1 at 2.41 and 2 at 2.50 Å), 4 Al (1 at 2.76, 2 at 2.85 and 1 at 3.06 Å), 2 Hf at 2.96 Å and 3 Ca (1 at 3.10 and 2 at 3.21 Å)", "Al2": "3 Ni (2 at 2.45 and 1 at 2.46 Å), 4 Al (1 at 2.59, 2 at 2.85 and 1 at 3.06 Å), 2 Ca at 3.02 Å and 3 Hf (1 at 3.06 and 2 at 3.18 Å)"}, "shortest_distances_of_other_pairs_Å": {"Ca–Hf": 3.6, "Ca–Ca": 4.0, "Hf–Hf": 4.0, "Ni–Ni": 4.0}, "lowest_mixture_of_other_formulas": [{"formula": "CaNiAl2", "space_group": "Cmcm", "share_of_atoms": 0.44, "formation_energy_eV_per_atom": -0.5, "structure_is_by_analogy": true}, {"formula": "Hf6Ni7Al16", "space_group": "Fm-3m", "share_of_atoms": 0.433, "formation_energy_eV_per_atom": -0.652, "structure_is_by_analogy": true}, {"formula": "HfNiAl", "space_group": "P-62m", "share_of_atoms": 0.106, "formation_energy_eV_per_atom": -0.674, "structure_is_from": "the Materials Project"}, {"formula": "Ca8Al3", "space_group": "P-1", "share_of_atoms": 0.021, "formation_energy_eV_per_atom": -0.185, "structure_is_from": "the Materials Project"}], "energy_above_that_mixture_meV_per_atom": 61}, "notes_on_the_results": {"notes": ["The formation energy is relative to fcc Ca, hcp Hf, ferromagnetic fcc Ni and fcc Al.", "No lower state came from starting with parallel or opposed spins."]}, "run_times": {"relaxation_and_ground_state": ["The learned potential PET-OMat, first guess at the structure, which DFT may not use (8 atoms): 8 s on 4 vCPUs (Intel Xeon).", "r²SCAN single point, 8 runs (8 atoms): from 10 s (240 k-points, light settings) to 27 s (750 k-points) on 4 vCPUs, summing to 2.4 min.", "r²SCAN single point, 4 runs (16 atoms, spin-polarised, light settings): from 16 s (120 k-points) to 23 s (144 k-points) on 16 vCPUs (AMD EPYC), summing to 80 s.", "r²SCAN relaxation, 2 runs (8 atoms): 11 s (288 k-points, 6 steps) and 16 s (750 k-points, 4 steps) on 16 vCPUs (AMD EPYC).", "r²SCAN single point with band energies (8 atoms, 320 k-points, bands at 295 k-points): 12 s on 16 vCPUs (AMD EPYC).", "r²SCAN single point with density of states (8 atoms, 144 k-points, 1,152-point k-mesh for the density of states): 26 s on 4 vCPUs (AMD EPYC).", "r²SCAN+SOC single point with density of states (8 atoms, 144 k-points, 1,152-point k-mesh for the density of states): 31 s on 16 vCPUs (AMD EPYC).", "Together these used 52 vCPU-minutes."]}}